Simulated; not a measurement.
{"formula": "AcBiO4", "space_group": "I4_1/a", "property": "spin–orbit splittings at the band edges", "method": {"name": "r²SCAN with spin–orbit coupling", "program": "dft", "known_error": "In our tests on 11 semiconductors with no atom heavier than tellurium, r²SCAN's split-off energies were typically 5% under the measured ones (in Carrier and Wei, arXiv:cond-mat/0403409), while its gaps are usually too narrow, and its spin splittings have had only one test against measurement (Sakano et al., arXiv:1205.3005)."}, "notes": ["The bands, and so the gap, were made self-consistent with spin–orbit coupling, with no atom moved.", "The crystal has an inversion, which with time reversal keeps every level twofold, so no band's spins are split.", "Coordinates of k are in the reciprocal axes of the conventional cell.", "The remaining notes are on the crystal's structure and ground state.", "The gap in r²SCAN is typically 20 to 30% too narrow, by our tests."], "values": {"r²SCAN_gap_without_the_coupling_eV": 1.61, "r²SCAN_gap_with_the_coupling_eV": 1.62, "valence_top_at": "near k = (0.6, 0.04, 0)", "conduction_bottom_at": "Γ", "valence_spin_splitting_meV": 0, "valence_spin_splitting_coefficient_α_eV_Å": 0, "conduction_spin_splitting_meV": 0, "conduction_spin_splitting_coefficient_α_eV_Å": 0}, "structure": {"origin_choice": 2, "cell": {"a": 5.661, "c": 12.091}, "sites": [["Bi", "4a", 0, 0.25, 0.125], ["Ac", "4b", 0, 0.25, 0.625], ["O", "16f", 0.1735, 0.0038, 0.2138]], "relaxed_in": "r²SCAN", "starting_structure": "a calculated one from the Open Quantum Materials Database"}, "ground_state": {"method": "r²SCAN", "program": "dft", "energy_above_hull_meV_per_atom": 28, "magnetic_order": "none"}, "notes_on_the_results": {"notes": ["Without the coupling, neither edge is a threefold level that lies clear of the other bands, so no split-off energy is given.", "The remaining notes are on the crystal's structure and ground state.", "The crystal lies 28 meV per atom above another structure of this formula, one built by analogy with a form of PrBiO₄, in space group P2_1/c."]}, "run_times": {"this_property": ["r²SCAN+SOC single point with band energies (12 atoms, 4×4×4 k-mesh, with a search for the band edges over many further k-points): 2.2 min on 16 vCPUs (Intel Xeon)."]}}